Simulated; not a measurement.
{"formula": "TaNb14Al", "space_group": "P4/mmm", "property": "electric field gradients and quadrupole couplings", "method": {"name": "r²SCAN", "program": "dft", "known_error": "In our tests on 74 crystals, 83 quadrupole couplings of various elements lay typically 10% from the measured ones, and within 25% four times in five, though small ones can be far off."}, "notes": ["The gradients are for atoms at rest. Vzz is the tensor's principal value of largest size. A coupling is the size of eQVzz/h, for the isotope's tabulated quadrupole moment Q (Stone, IAEA, INDC(NDS)-0833, 2021). A site's number counts its element's sites in the structure's order.", "Spin–orbit coupling is left out, which can move the gradients at and beside Ta. In our tests it moved some heavy elements' by next to nothing, and Bi's in Bi₂Se₃ by over half."], "caution": "Some of these results are doubtful; see the notes after them.", "values": {"sites": {"Ta": {"Vzz_1e21_V_per_m2": 2.09, "asymmetry": 0.0, "isotope": "181Ta", "quadrupole_coupling_size_MHz": 160, "highest_NQR_line_MHz": 34.4}, "Nb1": {"Vzz_1e21_V_per_m2": null}, "Nb2": {"Vzz_1e21_V_per_m2": 6.32, "asymmetry": 0.0, "isotope": "93Nb", "quadrupole_coupling_size_MHz": 48.9, "highest_NQR_line_MHz": 8.15}, "Nb3": {"Vzz_1e21_V_per_m2": 0.78, "asymmetry": 0.95, "isotope": "93Nb", "quadrupole_coupling_size_MHz": 6.0, "highest_NQR_line_MHz": 0.924}, "Nb4": {"Vzz_1e21_V_per_m2": 6.78, "asymmetry": 0.15, "isotope": "93Nb", "quadrupole_coupling_size_MHz": 52.4, "highest_NQR_line_MHz": 8.72}, "Nb5": {"Vzz_1e21_V_per_m2": 2.55, "asymmetry": 0.31, "isotope": "93Nb", "quadrupole_coupling_size_MHz": 19.7, "highest_NQR_line_MHz": 3.26}, "Al": {"Vzz_1e21_V_per_m2": -0.07, "asymmetry": 0.0, "Vzz_axis": "along c", "isotope": "27Al", "quadrupole_coupling_size_MHz": 0.265, "highest_NQR_line_MHz": 0.079}}}, "structure": {"cell": {"a": 6.593, "c": 6.598}, "sites": [["Ta", "1a", 0, 0, 0], ["Nb", "1b", 0, 0, 0.5], ["Nb", "1d", 0.5, 0.5, 0.5], ["Nb", "2e", 0, 0.5, 0.5], ["Nb", "2f", 0, 0.5, 0], ["Nb", "8r", 0.2479, 0.2479, 0.2528], ["Al", "1c", 0.5, 0.5, 0]], "relaxed_in": "r²SCAN", "starting_structure": "a calculated one from the Alexandria database"}, "ground_state": {"method": "r²SCAN", "program": "dft", "energy_above_hull_meV_per_atom": 25, "magnetic_order": "none"}, "notes_on_the_results": {"notes": ["In 10²¹ V/m², Vzz comes out as −0.54 (asymmetry 0.00) at Nb1. That isn't given as a value, since it changes much with the k-points.", "At Al, a coarser mesh of k-points changes the gradient by 11%.", "By Löwdin's projections, Al's p orbital along the axis of Vzz holds 0.82 electrons, and the two across it 0.82 each on average. These counts move charge from anions to cations, so they compare only between sites with like neighbours, and to about 0.03 electron. In our tests an imbalance of under 0.2 electron followed the gradient poorly.", "At Ta, Nb2, Nb3, Nb4 and Nb5, a coarser mesh of k-points may change the gradient by up to a quarter, or by 0.04 × 10²¹ V/m² where it is small.", "Where the asymmetry is near 1, Vzz's sign and axis say little."]}, "run_times": {"this_property": ["r²SCAN single point with electric field gradients (16 atoms, 640 k-points): 17 s on 16 vCPUs (Intel Xeon).", "r²SCAN single point with electric field gradients (16 atoms, 320 k-points): 33 s on 4 vCPUs (Intel Xeon).", "r²SCAN single point (16 atoms, 686 k-points): 26 s on 16 vCPUs (AMD EPYC).", "Together these used 14 vCPU-minutes."]}}